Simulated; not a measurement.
{"formula": "BaSrCu4Si2", "space_group": "P-6m2", "property": "electric field gradients and quadrupole couplings", "method": {"name": "r²SCAN", "program": "dft", "known_error": "In our tests on 74 crystals, 83 quadrupole couplings of various elements lay typically 10% from the measured ones, and within 25% four times in five, though small ones can be far off."}, "notes": ["The gradients are for atoms at rest. Vzz is the tensor's principal value of largest size. A coupling is the size of eQVzz/h, for the isotope's tabulated quadrupole moment Q (Stone, IAEA, INDC(NDS)-0833, 2021). A site's number counts its element's sites in the structure's order."], "caution": "Some of these results are doubtful; see the notes after them.", "structure": {"cell": {"a": 4.145, "c": 10.962}, "sites": [["Ba", "1a", 0, 0, 0], ["Sr", "1d", "1/3", "2/3", 0.5], ["Cu", "2g", 0, 0, 0.29], ["Cu", "2h", "1/3", "2/3", 0.2274], ["Si", "2i", "2/3", "1/3", 0.2586]], "relaxed_in": "r²SCAN", "starting_structure": "a calculated one from the Open Quantum Materials Database"}, "values": {"sites": {"Ba": {"Vzz_1e21_V_per_m2": -17.6, "asymmetry": 0.0, "isotope": "137Ba", "quadrupole_coupling_size_MHz": 100, "highest_NQR_line_MHz": 50.1}, "Sr": {"Vzz_1e21_V_per_m2": -6.79, "asymmetry": 0.0, "isotope": "87Sr", "quadrupole_coupling_size_MHz": 50.1, "highest_NQR_line_MHz": 8.34}, "Cu1": {"Vzz_1e21_V_per_m2": 6.99, "asymmetry": 0.0, "Vzz_axis": "along c", "isotope": "63Cu", "quadrupole_coupling_size_MHz": 37.2, "highest_NQR_line_MHz": 18.6}, "Cu2": {"Vzz_1e21_V_per_m2": 7.31, "asymmetry": 0.0, "Vzz_axis": "along c", "isotope": "63Cu", "quadrupole_coupling_size_MHz": 38.9, "highest_NQR_line_MHz": 19.5}, "Si": {"Vzz_1e21_V_per_m2": 1.81, "asymmetry": 0.0}}}, "ground_state": {"method": "r²SCAN", "program": "dft", "energy_above_hull_meV_per_atom": 6, "magnetic_order": "none"}, "notes_on_the_results": {"notes": ["By Löwdin's projections, Cu1's d orbitals hold 9.73 electrons, and dxy + dx²−y² − (dxz + dyz)/2 − dz² is −0.06, with z along the axis of Vzz; Cu2's d orbitals hold 9.74 electrons, and dxy + dx²−y² − (dxz + dyz)/2 − dz² is −0.06, with z along the axis of Vzz. These counts move charge from anions to cations, so they compare only between sites with like neighbours, and to about 0.03 electron. A positive imbalance makes Vzz more positive, but uneven p orbitals, which aren't counted, often outweigh it.", "At Ba, Sr and Si, a coarser mesh of k-points may change the gradient by up to a quarter, or by 0.04 × 10²¹ V/m² where it is small."]}, "run_times": {"this_property": ["r²SCAN single point with electric field gradients (8 atoms, 3,200 k-points): 27 s on 16 vCPUs (AMD EPYC).", "r²SCAN single point with electric field gradients (8 atoms, 1,350 k-points): 39 s on 4 vCPUs (AMD EPYC).", "r²SCAN single point (8 atoms, 720 k-points): 33 s on 4 vCPUs (AMD EPYC).", "Together these used 12 vCPU-minutes."]}}